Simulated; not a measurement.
{"material": "amorphous SiO₂/largely crystalline HfO₂ with an oxide layer of 75% Zr and 25% P", "family": "dipole layers between amorphous silica and largely crystalline hafnia", "design": {"dopant": "P", "codopant": "Zr", "share": 75}, "added_cations_1e14_per_cm2": {"P": 1.81, "Zr": 5.44}, "method": "Learned potentials made this structure. NEP89 quenched the two films, and PET-MAD relaxed them, and then, with every mass set to 25 u, melted the middle of the stack at 5000 K, held it at 3200 K for 4.5 ps, cooled it to 1400 K in 9 ps and then to 100 K, and relaxed it. r²SCAN at 500 eV (PAW, Γ point, dipole correction) then relaxed it for up to 12 steps, towards 0.12 eV/Å. Atoms tagged 0 stayed where the potentials put them, and those tagged 2 moved as one body. The undoped stacks' and crystalline oxides' values were calculated beforehand in the DFT code, with the same PAW files. A threshold shift is the vacuum step of a blank, which is the same stack with a layer of HfO₂, less this stack's. In trials with P alone, no chain of bonds joined the silica to the hafnia in 3 of 16 cells. The shift of such a cell is that of two separate faces with the oxide between them, and not of a bonded gate stack.", "check_against_measurements": "This method missed its check: for six elements, differences between mean shifts were 0.32 V off, where 0.25 was allowed and predicting no change gives 0.44. That supports a large change's direction, and not its size. The other quantities are unchecked. No measured shift was compared for P. No measured shift was compared for Zr.", "limits": "There is no silicon channel, gate metal or fixed charge, and the layer was put at the interface by hand. The potentials have no explicit long-range electrostatics. PET-MAD's energies favour large dipoles more than r²SCAN's do, so it probably exaggerates differences between layers. The slab's free faces can set its gap. The melt's height is fixed by an assumed volume for each oxide, which the added thickness mostly repeats.", "note": "This is one small glass. Its step scatters from glass to glass by 0.6 to 1.2 V, depending on the layer, so only the mean of many is a prediction. A state's shares are as the DFT code divides it among the atoms, and another division would give other shares.", "zero_of_the_shifts": "The blank only adds HfO₂ to HfO₂, which should shift nothing, yet its vacuum step lies 0.26 ± 0.05 V from that of the stack with no layer, for an unknown cause. So the zero of these shifts is unsure by about that much, and those from the blank were mostly more negative than the measured ones. This layer's mean shift is negative from the blank and positive from the stack with no layer, so the calculation doesn't show which way it moves a threshold.", "threshold_shift_of_all_cells_V": {"mean": -0.114, "standard_error": 0.075, "cells": 125, "mean_from_the_stack_with_no_layer": 0.138}, "r2SCAN": {"vacuum_step_hafnia_less_silica_eV": -1.684, "slab_gap_eV": 4.118, "highest_filled_state_shares": {"Si": 0.0, "O": 0.94, "Hf": 0.05, "Zr": 0.01, "P": 0.0}, "lowest_empty_state_shares": {"Si": 0.0, "O": 0.39, "Hf": 0.6, "Zr": 0.01, "P": 0.0}, "threshold_shift_V": 0.288, "largest_force_left_eV_per_angstrom": 0.032, "dopants": {"P": {"effective_coordination_number": 3.99, "oxygen_bond_angstrom": 1.542, "share_of_its_oxygens_on_Si": 0.0, "share_of_its_oxygens_on_Hf": 0.25}, "Zr": {"effective_coordination_number": 4.66, "oxygen_bond_angstrom": 2.04, "share_of_its_oxygens_on_Si": 0.3, "share_of_its_oxygens_on_Hf": 0.57}}, "Si_O_Si_bridges": 42, "oxygens_on_one_Si": 12, "O_O_bonds": 0}, "structure_from_the_learned_potentials": {"cell_angstrom": [10.5, 10.5, 29.0], "elements": "Si O O Si O O O O O O O O O O Si O O O O Si O Si O Si O O O Si O O Si O Si Si O O O O O Si O O Si Si Si Si Si O O O O O O Si Si O O O Si Si Si Si O O O O O O Si Si O O O O Hf O O Hf Hf O O Hf O O O O O Hf Hf O O Hf Hf O O Hf O O O O O Hf O O O Hf Hf Hf O O Hf O O O Hf O O O O O O O O Hf O Hf Hf Hf Hf O O O O O O O O Hf Hf Hf Hf O O O O Zr O Zr O Zr O O O O Zr O O O O P Zr P O O O O Zr O O", "tags": "1001111100110100100000001010110110011001000101000001100100111100111110012212212222211111122211212111212122211212122211221122112121112212122211111111111111111111111111111", "positions_angstrom": [[5.346, 5.038, 9.662], [6.033, 1.217, 6.099], [3.886, 8.082, 8.415], [6.696, 10.495, 17.226], [0.255, 2.771, 10.68], [0.674, 8.688, 11.998], [0.025, 0.606, 9.274], [6.417, 3.879, 10.033], [4.447, 2.524, 7.825], [1.002, 2.716, 5.062], [3.86, 4.576, 10.13], [7.762, 1.892, 11.06], [8.086, 0.843, 7.784], [1.47, 7.979, 9.549], [3.244, 1.565, 8.355], [6.092, 9.52, 7.631], [4.44, 5.865, 13.054], [9.304, 9.105, 7.834], [6.905, 5.936, 5.827], [1.547, 9.244, 5.666], [5.449, 5.414, 8.078], [9.769, 4.477, 8.294], [0.288, 3.91, 7.194], [2.596, 6.413, 5.789], [7.177, 10.44, 12.729], [10.462, 9.365, 5.386], [8.341, 10.042, 10.172], [6.982, 0.121, 6.801], [6.902, 6.671, 13.116], [2.616, 6.895, 11.615], [2.14, 1.703, 5.677], [0.965, 10.036, 14.162], [5.577, 6.764, 12.213], [4.805, 9.402, 8.602], [7.857, 9.764, 5.733], [8.757, 3.33, 8.921], [3.063, 9.373, 11.163], [8.753, 5.523, 7.604], [1.642, 5.239, 5.191], [10.356, 4.309, 10.973], [5.622, 3.816, 5.926], [9.032, 7.354, 5.77], [8.516, 5.862, 6.04], [8.198, 0.396, 11.556], [4.952, 2.414, 6.275], [1.024, 1.433, 10.306], [9.152, 8.893, 6.198], [4.192, 6.049, 5.769], [2.104, 0.169, 5.125], [2.278, 7.878, 5.084], [9.487, 4.816, 5.179], [2.518, 1.814, 9.76], [1.404, 0.704, 11.698], [5.515, 5.344, 6.442], [2.284, 7.912, 8.166], [5.33, 9.72, 10.121], [2.138, 6.531, 7.344], [2.01, 1.713, 7.313], [9.097, 10.436, 8.771], [1.942, 8.217, 11.082], [0.524, 10.209, 12.606], [7.902, 3.333, 10.318], [3.814, 0.082, 8.193], [1.738, 9.137, 7.269], [0.058, 5.112, 9.554], [9.57, 0.346, 12.394], [5.698, 6.297, 10.667], [4.711, 0.405, 12.629], [4.595, 9.665, 11.591], [0.465, 4.179, 5.604], [3.65, 2.209, 5.327], [5.192, 8.334, 12.321], [7.28, 10.074, 23.872], [2.032, 3.063, 23.889], [7.109, 8.477, 19.697], [2.033, 10.067, 23.877], [4.476, 6.56, 23.938], [2.216, 8.412, 19.841], [5.905, 3.063, 22.398], [9.72, 3.067, 23.935], [7.28, 3.07, 23.865], [0.66, 10.068, 22.405], [9.721, 6.57, 23.929], [10.408, 9.427, 16.409], [1.104, 6.641, 20.322], [8.622, 9.893, 20.097], [3.236, 10.367, 19.819], [8.519, 5.901, 17.263], [7.802, 4.412, 19.884], [2.032, 6.57, 23.888], [4.476, 3.058, 23.933], [0.662, 3.069, 22.414], [1.307, 4.856, 19.416], [7.673, 2.454, 14.551], [10.045, 4.818, 22.12], [4.65, 1.314, 19.655], [2.068, 8.315, 21.925], [0.742, 9.957, 20.28], [8.543, 7.84, 18.443], [2.952, 10.478, 16.641], [7.317, 8.317, 21.92], [3.955, 8.798, 16.816], [10.043, 8.319, 22.114], [6.763, 5.066, 18.315], [2.071, 4.82, 21.932], [8.575, 8.318, 23.502], [3.324, 1.31, 23.51], [7.663, 1.126, 19.744], [4.372, 6.249, 16.714], [7.318, 4.825, 21.916], [1.618, 1.301, 19.705], [4.475, 10.06, 23.936], [8.716, 2.713, 19.69], [9.721, 10.068, 23.928], [8.571, 1.318, 23.499], [7.315, 1.318, 21.914], [2.441, 7.969, 15.823], [3.292, 5.095, 19.316], [10.044, 1.321, 22.115], [4.788, 1.311, 22.114], [3.837, 7.875, 18.716], [9.363, 5.293, 19.099], [4.794, 4.814, 22.123], [3.324, 8.31, 23.511], [6.063, 2.795, 20.267], [3.609, 6.537, 14.915], [8.572, 4.818, 23.502], [9.978, 9.469, 18.466], [5.906, 10.064, 22.403], [0.835, 3.092, 20.287], [1.986, 2.331, 15.078], [5.982, 1.208, 18.108], [2.068, 1.322, 21.926], [4.792, 8.312, 22.12], [0.561, 0.814, 18.072], [7.282, 6.569, 23.882], [8.193, 0.21, 17.795], [0.662, 6.568, 22.411], [5.911, 6.564, 22.408], [3.327, 4.811, 23.516], [0.348, 8.006, 15.035], [6.031, 10.21, 20.291], [6.116, 6.763, 20.198], [9.899, 3.822, 14.423], [1.047, 8.303, 18.333], [2.872, 4.966, 11.804], [9.788, 1.779, 15.782], [6.098, 1.119, 13.971], [3.108, 3.277, 12.994], [4.805, 5.987, 18.605], [1.139, 4.536, 17.457], [4.564, 2.315, 14.766], [0.897, 4.867, 12.018], [9.068, 8.279, 14.254], [7.123, 8.029, 14.529], [6.477, 10.469, 15.608], [6.031, 9.102, 17.795], [8.575, 3.938, 16.456], [3.132, 4.418, 15.208], [8.935, 2.962, 15.296], [0.869, 4.74, 15.536], [3.24, 3.025, 14.494], [3.163, 2.35, 19.038], [4.934, 8.181, 15.089], [7.313, 6.884, 16.051], [8.763, 4.306, 11.321], [1.079, 0.613, 16.058], [1.571, 6.261, 14.374], [10.152, 6.378, 16.114]]}, "structure_after_r2SCAN": {"cell_angstrom": [10.5, 10.5, 29.0], "elements": "Si O O Si O O O O O O O O O O Si O O O O Si O Si O Si O O O Si O O Si O Si Si O O O O O Si O O Si Si Si Si Si O O O O O O Si Si O O O Si Si Si Si O O O O O O Si Si O O O O Hf O O Hf Hf O O Hf O O O O O Hf Hf O O Hf Hf O O Hf O O O O O Hf O O O Hf Hf Hf O O Hf O O O Hf O O O O O O O O Hf O Hf Hf Hf Hf O O O O O O O O Hf Hf Hf Hf O O O O Zr O Zr O Zr O O O O Zr O O O O P Zr P O O O O Zr O O", "tags": "1001111100110100100000001010110110011001000101000001100100111100111110012212212222211111122211212111212122211212122211221122112121112212122211111111111111111111111111111", "positions_angstrom": [[5.338, 4.957, 9.621], [6.033, 1.217, 6.099], [3.886, 8.082, 8.415], [6.692, 10.261, 17.029], [0.213, 2.696, 10.688], [0.643, 8.573, 11.956], [0.036, 0.599, 9.206], [6.394, 3.787, 10.003], [4.447, 2.524, 7.825], [1.002, 2.716, 5.062], [3.846, 4.494, 10.056], [7.767, 1.839, 11.037], [8.086, 0.843, 7.784], [1.434, 7.933, 9.521], [3.244, 1.565, 8.355], [6.092, 9.52, 7.631], [4.458, 5.717, 12.928], [9.304, 9.105, 7.834], [6.905, 5.936, 5.827], [1.547, 9.244, 5.666], [5.449, 5.414, 8.078], [9.769, 4.477, 8.294], [0.288, 3.91, 7.194], [2.596, 6.413, 5.789], [7.135, 10.308, 12.61], [10.462, 9.365, 5.386], [8.375, 9.999, 10.137], [6.982, 0.121, 6.801], [6.917, 6.558, 12.997], [2.596, 6.781, 11.558], [2.14, 1.703, 5.677], [0.998, 9.908, 14.06], [5.581, 6.654, 12.123], [4.805, 9.402, 8.602], [7.857, 9.764, 5.733], [8.755, 3.314, 8.899], [3.045, 9.262, 11.132], [8.753, 5.523, 7.604], [1.642, 5.239, 5.191], [10.33, 4.238, 10.98], [5.622, 3.816, 5.926], [9.032, 7.354, 5.77], [8.516, 5.862, 6.04], [8.198, 0.335, 11.514], [4.952, 2.414, 6.275], [1.014, 1.393, 10.266], [9.152, 8.893, 6.198], [4.192, 6.049, 5.769], [2.104, 0.169, 5.125], [2.278, 7.878, 5.084], [9.487, 4.816, 5.179], [2.509, 1.816, 9.757], [1.376, 0.59, 11.616], [5.515, 5.344, 6.442], [2.284, 7.912, 8.166], [5.332, 9.688, 10.118], [2.138, 6.531, 7.344], [2.01, 1.713, 7.313], [9.104, 10.434, 8.745], [1.921, 8.112, 11.048], [0.499, 10.107, 12.532], [7.894, 3.281, 10.29], [3.814, 0.082, 8.193], [1.738, 9.137, 7.269], [0.062, 5.063, 9.575], [9.546, 0.266, 12.395], [5.708, 6.232, 10.577], [4.654, 0.287, 12.602], [4.572, 9.555, 11.557], [0.465, 4.179, 5.604], [3.65, 2.209, 5.327], [5.173, 8.217, 12.262], [7.223, 9.806, 23.653], [1.975, 2.794, 23.67], [7.078, 8.24, 19.492], [1.975, 9.799, 23.658], [4.418, 6.292, 23.719], [2.165, 8.14, 19.625], [5.848, 2.795, 22.179], [9.662, 2.798, 23.716], [7.222, 2.802, 23.646], [0.602, 9.8, 22.187], [9.664, 6.302, 23.71], [10.409, 9.251, 16.242], [1.062, 6.373, 20.109], [8.572, 9.663, 19.906], [3.192, 10.111, 19.592], [8.495, 5.731, 17.056], [7.75, 4.205, 19.655], [1.975, 6.302, 23.669], [4.419, 2.789, 23.714], [0.604, 2.801, 22.196], [1.265, 4.6, 19.197], [7.672, 2.285, 14.354], [9.988, 4.549, 21.901], [4.603, 1.058, 19.406], [2.011, 8.047, 21.707], [0.704, 9.687, 20.069], [8.524, 7.608, 18.256], [2.937, 10.343, 16.497], [7.259, 8.049, 21.702], [3.925, 8.66, 16.664], [9.986, 8.051, 21.895], [6.74, 4.851, 18.074], [2.014, 4.552, 21.714], [8.517, 8.05, 23.284], [3.267, 1.042, 23.292], [7.614, 0.904, 19.548], [4.404, 6.019, 16.508], [7.261, 4.557, 21.698], [1.584, 1.05, 19.51], [4.418, 9.792, 23.717], [8.65, 2.494, 19.492], [9.664, 9.8, 23.71], [8.514, 1.05, 23.281], [7.258, 1.05, 21.695], [2.425, 7.8, 15.723], [3.249, 4.857, 19.085], [9.987, 1.053, 21.897], [4.731, 1.043, 21.895], [3.81, 7.646, 18.518], [9.322, 5.066, 18.897], [4.736, 4.546, 21.904], [3.267, 8.041, 23.292], [6.008, 2.528, 20.046], [3.602, 6.403, 14.768], [8.514, 4.549, 23.284], [9.954, 9.235, 18.277], [5.849, 9.795, 22.184], [0.791, 2.836, 20.074], [1.974, 2.177, 14.907], [5.936, 0.969, 17.864], [2.011, 1.054, 21.707], [4.735, 8.043, 21.901], [0.499, 0.604, 17.906], [7.224, 6.301, 23.663], [8.176, -0.018, 17.602], [0.605, 6.3, 22.192], [5.854, 6.296, 22.189], [3.27, 4.543, 23.297], [0.342, 7.832, 14.866], [5.979, 9.958, 20.072], [6.1, 6.498, 19.985], [9.892, 3.626, 14.19], [0.993, 8.025, 18.13], [2.858, 4.844, 11.726], [9.77, 1.621, 15.61], [6.078, 0.999, 13.86], [3.163, 3.1, 12.846], [4.773, 5.751, 18.389], [1.098, 4.317, 17.233], [4.56, 2.184, 14.696], [0.889, 4.753, 12.031], [9.067, 8.177, 14.102], [7.125, 7.946, 14.381], [6.502, 10.238, 15.409], [6.031, 8.873, 17.598], [8.554, 3.784, 16.221], [3.103, 4.272, 15.023], [8.937, 2.796, 15.091], [0.852, 4.562, 15.314], [3.238, 2.869, 14.352], [3.112, 2.104, 18.825], [4.893, 8.042, 14.948], [7.318, 6.784, 15.889], [8.735, 4.255, 11.307], [1.06, 0.463, 15.91], [1.579, 6.126, 14.208], [10.125, 6.19, 15.893]]}, "run_times": ["melt and quench of 2 cells with the learned potential PET-MAD, 64 runs (169 atoms): 2,249 to 5,240 s each on 4 vCPUs (AMD EPYC, Intel Xeon).", "r²SCAN relaxation, 126 runs (169 atoms): 118 to 813 s each on 16 vCPUs (AMD EPYC, Intel Xeon).", "HSE06 single point, 3 runs (169 atoms): 500 to 731 s each on 16 vCPUs (AMD EPYC)."]}